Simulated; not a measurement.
{"formula": "KTlPdBr4", "space_group": "Pmmm", "property": "effective masses", "method": {"name": "r²SCAN+rVV10 without spin–orbit coupling or phonons, as the bare bands' conductivity masses, averaged over each edge's carriers at 300 K", "program": "The DFT code and BoltzTraP2 26.3.1"}, "notes": ["A carrier's mass is the harmonic mean over directions.", "The distance to the next band is the least at one k-point, among the states within 0.1 eV of the edge.", "Coordinates of k are in the reciprocal axes of the conventional cell.", "The remaining notes are on the crystal's structure and ground state.", "In our tests on compounds of Rh, Ir, Pd, Pt or Au with oxygen or a halogen, the gap in r²SCAN+rVV10 was typically 30 to 50% narrower than HSE06's, which may itself be too wide."], "caution": "Some of these results are doubtful; see the notes after them.", "structure": {"cell": {"a": 4.232, "b": 7.354, "c": 7.422}, "sites": [["K", "1a", 0, 0, 0], ["Tl", "1g", 0, 0.5, 0.5], ["Pd", "1f", 0.5, 0.5, 0], ["Br", "4v", 0.5, 0.2631, 0.233]], "relaxed_in": "r²SCAN+rVV10", "starting_structure": "a calculated one from the Open Quantum Materials Database"}, "values": {"electron_mass_mₑ": 0.77, "electron_masses_by_direction_mₑ": {"along b": 0.51, "along c": 0.58, "along a": 4.6}, "electron_density_of_states_mass_mₑ": 1.1, "effective_density_of_conduction_states_at_300_K_per_cm3": 2.7e+19, "conduction_bottom_at": "zone-boundary point k = (0, 0.5, 0.5)", "distance_to_the_next_conduction_band_eV": 3.45, "hole_mass_mₑ": 1.9, "hole_masses_by_direction_mₑ": {"along a": 1.3, "along b": 2.0, "along c": 2.8}, "hole_density_of_states_mass_mₑ": 3.4, "effective_density_of_valence_states_at_300_K_per_cm3": 1.6e+20, "valence_top_at": "near k = (0.19, 0.5, 0.5)", "distance_to_the_next_valence_band_eV": 0.08}, "ground_state": {"method": "r²SCAN+rVV10", "program": "dft", "energy_above_hull_meV_per_atom": 7, "magnetic_order": "none"}, "notes_on_the_results": {"notes": ["The gap of these bands, 1.14 eV, is well under HSE06's with spin–orbit coupling, 1.99, so their edges may be other states than the real ones, or have other shapes."], "on_the_method": {"known_error": "These bands' gap is far from HSE06's, which our tests don't cover, and a light band's mass can then be off by a factor of two or more."}}, "run_times": {"this_property": ["r²SCAN+rVV10 single point with band energies, 3 runs (7 atoms, 54 k-points): from 11 s (bands at 1 k-point) to 21 s (bands at 52 k-points) on 4 vCPUs (Intel Xeon), summing to 50 s.", "r²SCAN+rVV10 single point with band energies, 4 runs (7 atoms, 54 k-points): from 8 s (bands at 273 k-points) to 24 s (bands at 320 k-points) on 16 vCPUs (Intel Xeon), summing to 56 s.", "BoltzTraP2, band interpolation and Boltzmann transport (7 atoms, 4 bands, 594 irreducible k-points): 16 s on 4 vCPUs (AMD EPYC).", "Together these used 19 vCPU-minutes."]}}